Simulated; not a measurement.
{"formula": "BiMn2O5", "space_group": "Pbam", "property": "relaxed structure and ground state", "method": {"name": "r²SCAN+D4", "program": "dft", "in_general": "The crystal is relaxed with density functional theory in a plane-wave PAW code, using r²SCAN+D4, with spin. That is r²SCAN, a meta-GGA functional, with the D4 correction for dispersion forces. DFT starts from a learned potential's guess (PET-MAD or PET-OMat) where that lies near the starting structure, and from the starting structure too where the guess goes far. A few collinear magnetic orders are tried wherever a moment survives, and the relaxation keeps the starting symmetry unless such an order lowers it. All this is at 0 K, for perfectly ordered crystals, without zero-point energy, spin–orbit coupling or a Hubbard U. D4 adds an attraction between pairs of atoms, whose strength goes by their elements, their numbers of neighbours and their estimated charges, and a term for triples. For many elements the pairs' strength can change abruptly with the number of neighbours, which put steps of up to 40 meV per atom in the energies of their measured crystals as we scaled the cells. Such steps turned up with Be, Na, Mg, K, Ca, Cr, Mn, Fe, Co, Ni, Rb, Sr, Tc, Ru, Pd, In, Sn, Cs, Ba, Eu, Re, Os, Tl and Pb, though seldom with some of them. Smaller ones, of up to about 7 meV per atom, also turned up with some of the other elements, most often Mo and W.", "caveats": ["Spin–orbit coupling, which is left out, may narrow or close this gap. In our tests on 266 insulators with bismuth, pooled over methods from PBE and r²SCAN to hybrids and G₀W₀, it took 0.45 eV off the gap in the median, and up to 1.7."]}, "notes": ["The dispersion term of r²SCAN+D4 can change abruptly with an atom's number of neighbours. As we scaled measured crystals' cells, this put steps of up to 36 meV per atom in the energies of some with Mn. We didn't check this crystal or its elements' references for such a step. One could make its cell and energy wrong."], "caution": "Some of these results are doubtful; see the notes after them.", "values": {"volume_Å3_per_atom": 11.45, "density_g_per_cm3": 7.23, "formation_energy_eV_per_atom": -1.93, "band_gap_eV": 1.61, "least_direct_gap_eV": 1.61, "magnetic_order": "antiferromagnetic", "net_spin_moment_μB_per_formula_unit": 0.0, "largest_atomic_spin_moment_μB": 3.17}, "structure": {"cell": {"a": 7.499, "b": 8.536, "c": 5.723}, "sites": [["Bi", "4g", 0.1557, 0.3333, 0], ["Mn", "4e", 0, 0, 0.2601], ["Mn", "4h", 0.0944, 0.6491, 0.5], ["O", "4f", 0, 0.5, 0.2852], ["O", "4g", 0.1548, 0.0546, 0], ["O", "4h", 0.1456, 0.0727, 0.5], ["O", "8i", 0.1114, 0.7998, 0.2543]], "relaxed_in": "r²SCAN+D4", "starting_structure": "a measured one from the Crystallography Open Database", "before_relaxation": {"space_group": "Pbam", "cell": {"a": 7.54, "b": 8.534, "c": 5.766}, "sites": [["Bi", "4g", 0.1597, 0.3357, 0], ["Mn", "4e", 0, 0, 0.262], ["Mn", "4h", 0.093, 0.646, 0.5], ["O", "4f", 0, 0.5, 0.281], ["O", "4g", 0.147, 0.075, 0], ["O", "4h", 0.147, 0.082, 0.5], ["O", "8i", 0.114, 0.824, 0.25]]}}, "measured": ["Measured at an unlisted temperature: a = 7.540 Å, b = 8.534 Å and c = 5.766 Å (Niizeki and Wachi, Zeitschrift für Kristallographie 127, 173, 1968; COD 9008146). The relaxed volume is 1.3% smaller. In the measured cell, the relaxed fractional coordinates put every atom within 0.21 Å of its measured place."], "notes_on_the_results": {"notes": ["Relaxed BiMn₂O₅: space group Pbam, 32 atoms in the primitive cell, 11.45 Å³ per atom, 7.23 g/cm³", "Neighbours: Bi has 8 O at 2.29 to 2.72 Å. Mn1 has 6 O (2 at 1.86, 2 at 1.90 and 2 at 1.94 Å) [MnO₆ octahedron, angles 80 to 98°]. Mn2 has 5 O (4 at 1.91 and 1 at 2.06 Å) [MnO₅ square pyramid]. O1 and O2 have 2 Mn at 1.91 to 1.94 Å (100° apart) and 2 Bi at 2.36 to 2.46 Å. O3 has 3 Mn (2 at 1.86 and 1 at 2.06 Å). O4 has 2 Mn at 1.90 and 1.91 Å (124° apart) and 2 Bi at 2.29 and 2.72 Å. The shortest Mn–Mn distance is 2.75 Å, Bi–Mn 3.30 Å and Bi–Bi 3.68 Å.", "DFT ends in this structure both from the starting structure and from a learned potential's guess.", "Formation energy: −1.930 eV per atom, from rhombohedral Bi (space group R-3m), antiferromagnetic δ-Mn (space group Im-3m, not its usual form) and O₂ molecules.", "Magnetism: antiferromagnetic, with no net moment. Spins are parallel out to 2.75 Å, and opposed in all of the Mn2–Mn2 pairs at 2.91 Å and in all of the Mn1–Mn1 pairs at 2.98 Å. The moments within atomic spheres, whose radii are about 0.4 of each atom's shortest bond and so grow with it, are Mn1 ±2.38, Mn2 ±3.16 μB.", "This is the lowest state found from 45 collinear starts. On the structure relaxed from parallel spins, rougher runs with fewer k-points give the states these energies in meV per Mn, by the share of pairs that are opposed: this order (none of Mn1–Mn1 at 2.77 Å, all of Mn2–Mn2 at 2.92 Å, all of Mn1–Mn1 at 2.98 Å, all of Mn1–Mn2 at 3.59 Å and half of Mn2–Mn2 at 4.12 Å), −23; none of Mn1–Mn1 at 2.77 Å, all of Mn2–Mn2 at 2.92 Å, none of Mn1–Mn1 at 2.98 Å, half of Mn1–Mn2 at 3.59 Å and all of Mn2–Mn2 at 4.12 Å, −19.0; none of Mn1–Mn1 at 2.77 Å, all of Mn2–Mn2 at 2.92 Å, none of Mn1–Mn1 at 2.98 Å, half of Mn1–Mn2 at 3.59 Å and none of Mn2–Mn2 at 4.12 Å, −18.3; all of Mn1–Mn1 at 2.77 Å, all of Mn2–Mn2 at 2.92 Å, none of Mn1–Mn1 at 2.98 Å, half of Mn1–Mn2 at 3.59 Å and none of Mn2–Mn2 at 4.12 Å, −17.2; parallel, 0. With each relaxed and with the full k-points, this state lies 27 meV per Mn below parallel spins. The list leaves out further states, from −17.1 up.", "This order shifts atoms by up to 0.01 Å, which is averaged out in the structure above.", "Band gap (r²SCAN+D4): 1.61 eV, direct. That is in the zone of the magnetic cell, which is twice as large as the crystal's primitive cell and folds its bands. Spin–orbit coupling, which is left out, may narrow or close this gap. In our tests on 266 insulators with bismuth, pooled over methods from PBE and r²SCAN to hybrids and G₀W₀, it took 0.45 eV off the gap in the median, and up to 1.7."]}, "run_times": {"this_calculation": ["The learned potential PET-OMat, first guess at the structure, which DFT may not use (32 atoms): 13 s on 4 vCPUs (AMD EPYC).", "r²SCAN+D4 single point, 2 runs (32 atoms, 24 k-points, spin-polarised): 27 s each on 4 vCPUs (AMD EPYC).", "r²SCAN+D4 single point, 54 runs (spin-polarised): from 7 s (32 atoms, 36 k-points, light settings) to 1.7 min (64 atoms, 64 k-points) on 16 vCPUs, summing to 25 min.", "r²SCAN+D4 relaxation, 6 runs (spin-polarised): from 15 s (32 atoms, 24 k-points, 6 steps) to 70 s (64 atoms, 16 k-points, 7 steps) on 16 vCPUs, summing to 4.3 min.", "r²SCAN+D4 single point with band energies, 3 runs (64 atoms, 64 k-points, spin-polarised): from 2.4 min (bands at 41 k-points) to 13 min (bands at 59 k-points) on 16 vCPUs, summing to 18 min.", "Together these used 13 vCPU-hours."]}}